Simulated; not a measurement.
{"property": "adsorption energy", "adsorbate": "HfCp2Cl2", "adsorbate_name": "dichlorobis(cyclopentadienyl)hafnium", "adsorbate_formula": "C10H10Cl2Hf", "surface": "Ru(0001), with a quarter layer of O in hcp hollows (2×2)", "series": ["Adsorption of compounds of Hf on Ru(0001), with a quarter layer of O in hcp hollows (2×2), changing the ligands", "Adsorption of HfCp2Cl2 on metals with adsorbed O, changing the metal, with its usual cover of O", "Adsorption of HfCp2Cl2 on the metals, nitrides and oxides that meet in selective deposition, changing the surface", "Adsorption of HfCp2Cl2 on Ru(0001), changing how the surface is ended"], "definition": "The energy of the slab with one adsorbate, less those of the relaxed clean slab and the free adsorbate, so that a negative one means binding. It has no zero-point, thermal or spin–orbit term.", "method": "Plane-wave PAW DFT, with a dipole correction and Gaussian smearing of 0.2 eV, extrapolated to none. r²SCAN+rVV10 relaxed the slabs at a cutoff of 570 eV with a shifted 2×2 mesh, and their energies are single points with a shifted 3×3 mesh. rev-vdW-DF2 and vdW-DF2 each relaxed the lowest structure and its references again, with no search of its own (so a looser form may be lower in it) and with the slab scaled to its own lattice, at 510 eV (570 for vdW-DF2). The free adsorbate is in a box, at Γ with 0.01 eV of smearing, relaxed from a conformer that the learned potential OrbMol chose. The DFT code's cutoffs are the middle of a smooth edge, and its single points have its search for lower electronic states. The slab's runs have no spin.", "slab": "The slab was cut from the bulk crystal, with 4 atomic layers. The lowest 2 are held at the bulk's places. Its cell has 64 Ru and 4 O, and one adsorbate on one side, which is 0.99 per nm².", "search": "The learned potential PET-MAD with D3 and another learned potential proposed poses from 240 starts and 48 further moves. DFT took a few steps in 12 trials, and went on to relax 3. The search was for the whole molecule, and didn't look for its reactions, whose products may lie much lower. A further search with PET-MAD, from 80 more starts, let the molecule's ligands slip on its metal, and DFT's trials include its best whole poses. Starts were put in contact, so a barrier may lie between the gas and a structure here.", "known_errors": "This sort of face wasn't checked against measurements. On others r²SCAN+rVV10 mostly bound small adsorbates too strongly, with mean errors of 23% for atoms, radicals and CO on bare metals, 31% for other molecules there and 41% on bare conducting compounds. Against the RPA on its own structures, on Cu, Ru, Mo and TiN, r²SCAN+rVV10 bound molecules more strongly by 0.42 eV on average (44%, in 38 cases), and atoms and radicals by 0.45 eV (12%, in 17). rev-vdW-DF2 did so by 21% and 13%. In 70 random cases, two searches that were at least as thorough as this one differed by over 0.05 eV in five (by up to 1.2 eV, or about 50%), and in a sixth only one of them found a minimum with the molecule whole. So a lower structure is missed in a few per cent or more. In 25 cases, 1.3 to 2 times the area moved the energy by 0.02 eV on average (1%), and 0.19 at most. On ten metallic faces two more held layers moved CO's and O's energies by 0.06 eV on average (2%), and by 0.13 at most.", "adsorption_energy_eV": {"r²SCAN+rVV10": -2.36, "rev-vdW-DF2": -1.96, "vdW-DF2": -1.36}, "agreement": "The 3 functionals agree on the sign. They span 1.00 eV, or 42% of r²SCAN+rVV10's value.", "log10_of_the_desorption_rate_per_s": {"about": "Only an estimate, which takes the binding energy for the barrier. Its prefactor of 1e16 per second is assumed, and could be off by two or three powers of ten. Each 0.1 eV of error in the energy is about another, and r²SCAN+rVV10 mostly binds too strongly, so the true rate is probably higher, and may lie outside the range. A reaction may come first.", "150 °C": {"r²SCAN+rVV10": -12, "range_over_the_functionals": [-12, 0]}, "300 °C": {"r²SCAN+rVV10": -5, "range_over_the_functionals": [-5, 4]}}, "in_r²SCAN+rVV10": {"geometry": {"about": "A bond here is a distance within 0.4 Å of the sum of two covalent radii, or 0.3 Å with H.", "binding": "Its Hf is bonded to 1 O of the surface; 2 of its Cl are each bonded to 1 Ru of the surface.", "bonds_to_the_surface": {"adsorbate Hf (which had bonds to 10 C and 2 Cl) to surface O (which had bonds to 3 Ru)": {"ang": [2.13], "bond_index_ICOBI": [0.58]}, "adsorbate Cl (which had bonds to 1 Hf) to surface Ru": {"ang": [2.48, 2.48], "bond_index_ICOBI": [0.29, 0.29]}}, "height_of_its_lowest_Cl_over_the_outermost_O_ang": 1.23, "its_most_changed_bonds_free_and_adsorbed_ang": {"Hf–Cl": [[2.395, 2.695], [2.396, 2.689]], "Hf–C": [[2.484, 2.609], [2.526, 2.619], [2.485, 2.557], [2.492, 2.542]], "C–C": [[1.418, 1.4], [1.408, 1.425], [1.408, 1.425], [1.421, 1.408]]}, "largest_move_in_the_slab_but_for_H_ang": {"O": 0.18}, "shortest_distance_to_its_periodic_images_ang": 4.61}, "parts_of_the_energy_eV": {"straining_the_slab": 0.28, "straining_the_adsorbate": 1.62, "between_its_periodic_images_without_the_slab": 0.01, "joining_the_two_in_those_shapes": -4.27}, "rVV10's_term_within_the_whole_eV": -1.1, "bader_charges_e": {"net_on_the_adsorbate's_atoms": 0.16, "at_its_closest_bonds_before_and_after": {"adsorbate Hf (which had bonds to 10 C and 2 Cl)": [2.25, 2.28], "surface O (which had bonds to 3 Ru)": [-0.93, -1.14], "adsorbate Cl (which had bonds to 1 Hf)": [-0.67, -0.61], "surface Ru": [-0.01, 0.11]}}, "dipole_of_the_free_adsorbate_debye": 4.33, "work_function_clean_and_covered_eV": [5.29, 3.85], "d_band_centre_of_the_clean_site_from_the_fermi_level_eV": {"Ru": -1.64}, "other_relaxed_structures": [{"binding": "1 of its Cl is bonded to 1 Ru of the surface.", "closest_bonds": ["adsorbate Cl (which had bonds to 1 Hf) to surface Ru, 2.50 Å"], "energy_from_the_same_zero_eV": -1.49}], "structure": {"about": "In Å, from the slab's nearest atom, with z along the outward normal.", "cell_ang": [[10.788, 0.0, 0.0], [-5.394, 9.343, 0.0], [0.0, 0.0, 28.0]], "adsorbate": ["Hf 0.64 -0.37 1.99", "C 1.85 -1.12 4.18", "C 1.59 -2.26 3.41", "C 2.39 -2.19 2.23", "C 3.09 -0.98 2.26", "C 2.72 -0.28 3.45", "H 1.41 -0.88 5.13", "H 0.94 -3.08 3.67", "H 2.44 -2.95 1.47", "H 3.78 -0.61 1.51", "H 3.09 0.69 3.75", "C -1.01 -0.29 3.82", "C -0.26 0.92 3.90", "C -0.61 1.72 2.79", "C -1.58 1.02 2.04", "C -1.82 -0.22 2.66", "H -0.99 -1.10 4.52", "H 0.43 1.20 4.68", "H -0.20 2.68 2.54", "H -2.01 1.36 1.11", "H -2.48 -0.99 2.30", "Cl 2.13 1.69 1.12", "Cl -0.42 -2.69 1.12"], "nearest_atoms_of_the_slab": ["O 0.00 0.00 0.00", "O 2.61 -4.62 -0.14", "O 5.30 0.04 -0.14", "Ru -0.11 -3.02 -1.31", "Ru 2.56 1.60 -1.31", "Ru -2.79 1.61 -1.37", "Ru 2.61 -2.98 -1.29", "Ru 3.88 -0.77 -1.29", "Ru -0.11 1.69 -1.29", "Ru -1.52 -0.75 -1.29", "O -2.80 -4.61 -0.16", "Ru -2.81 -2.96 -1.28", "Ru 1.35 -0.78 -1.32", "Ru 1.16 3.91 -1.28", "Ru -1.36 3.89 -1.27", "Ru 4.03 3.90 -1.27", "Ru -4.05 -0.77 -1.27"]}}, "as_the_other_functionals_relaxed_it": {"rev-vdW-DF2": {"lattice_longer_by_percent": 0.5, "bond_from_its_Hf_to_O_ang": 2.15}, "vdW-DF2": {"lattice_longer_by_percent": 3.6, "bond_from_its_Hf_to_O_ang": 2.16}}, "orbital_levels_from_the_vacuum_eV": {"about": "An empty level within 1.2 eV of the vacuum is left out.", "r²SCAN+rVV10": {"free_adsorbate": {"highest_filled": -6.08, "lowest_empty": -2.2}}}, "runs_below": "They are those on the slab with its adsorbate, and any that ran out of memory. The references' had like inputs, and are left out with their warnings. The first steps were stopped after six on purpose, which the DFT code can call a failure.", "run_times": ["relaxations with a learned potential, and not DFT (91 atoms): 38 s on one shared H100.", "search for poses with the learned potential PET-MAD-S 1.6.0 and D3, 2 runs (91 atoms): 974 to 1,168 s each on 16 vCPUs (AMD EPYC).", "r²SCAN+rVV10 first steps from several poses in the DFT code, 3 runs (91 atoms): 987 to 1,821 s each on 8 vCPUs (AMD EPYC, Intel Xeon).", "r²SCAN+rVV10 relaxation, 4 runs (91 atoms): 122 to 1,741 s each on 8 vCPUs (AMD EPYC, Intel Xeon).", "run in the DFT code that needed more memory: 593 s on 8 vCPUs (AMD EPYC).", "r²SCAN+rVV10 single point (91 atoms): 344 s on 16 vCPUs (AMD EPYC).", "r²SCAN+rVV10 single point (91 atoms): 445 s on 8 vCPUs (AMD EPYC).", "rev-vdW-DF2 relaxation (91 atoms): 892 s on 8 vCPUs (AMD EPYC).", "rev-vdW-DF2 single point (91 atoms): 174 s on 8 vCPUs (AMD EPYC).", "vdW-DF2 relaxation (91 atoms): 842 s on 8 vCPUs (AMD EPYC).", "vdW-DF2 single point (91 atoms): 223 s on 8 vCPUs (AMD EPYC)."]}